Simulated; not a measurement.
{"pair": "Mg–Sb", "atomic_numbers": [12, 51], "series": ["Short-range repulsion between Mg and another atom", "Short-range repulsion between Sb and another atom"], "about": "The energy of two neutral atoms as they're pushed together, over that of the separate atoms in the same method. It sets how an ion scatters and slows in plasma etching, sputtering and implantation. Each value is that of the lowest electronic state found with the nuclei at rest. A real collision can be too fast to stay in that state, and can eject electrons, and in a solid the neighbours change the last few eV.", "method": "All-electron calculations in PySCF, spin-unrestricted, with scalar relativity (spin-free X2C), Gaussian nuclei, density fitting and no spin–orbit coupling. The basis is Dyall's uncontracted all-electron triple-zeta one, to which we added even-tempered diffuse functions, and d and f functions in its gaps. It has no counterpoise correction. Of the functionals, r²SCAN is the main one, and only ωB97M-V has a term for dispersion.", "search": "At each distance r²SCAN searched the spins and the numbers of filled σ, π, δ and φ orbitals, in the like double-zeta basis, with real orbitals and the symmetry C2v. It moved one electron at a time, tried the neighbouring distances' configurations and orbitals, and tried opposite spins on the two atoms. The other methods ranked up to twelve of its configurations within 2 eV of its lowest, in that basis. Its own lowest few and each of theirs were then run in the triple-zeta basis, where each method gives its lowest. They all start from r²SCAN's orbitals, so they can miss a state that it puts higher or lacks, as where Hartree–Fock would part the two spins further, or slide into another of the same symmetry. No solution's stability was tested, so one may be a saddle point, and too high. For each free atom, up to eight within 2 eV were run in every method. A d-block atom was also run from every high-spin filling of its s and d orbitals, and of their hybrids. Under about 100 eV, Hartree–Fock then made a like search of its own for the pair, and gives the lower of its two results. MP2 and CCSD(T) weren't run on that search's states.", "correlated_methods": "CCSD(T) is unrestricted MP2 in the triple-zeta basis, plus the difference between CCSD(T) and MP2 in the double-zeta one, without its highest empty orbitals. For the pair it's the lowest over the configurations that are lowest in r²SCAN, ωB97M-V or MP2. A run with an amplitude over 0.6 has broken down, and isn't counted, for the pair or for an atom. CCSD(T) also needs the same Hartree–Fock determinant in both bases. So under 100 eV it isn't given where a jump in the difference between their MP2 correlation energies suggests otherwise, as at about 0.2% of points. MP2 and CCSD(T) correlate the outer 33 of the 63 electrons, and are given only at distances where a gap still lies between those and the rest. In MP2 tests of four heavy pairs that freeze shallow shells, that raised the repulsion by up to 4% at 20 to 110 eV, and by up to 16% at a few eV.", "formulas": "ZBL, Kr–C and Molière aren't calculations of this pair. They're the general screened Coulomb formulas that simulators of sputtering and implantation use, with the last two on Firsov's screening length, as in SDTrimSP's manual (Mutzke et al., report IPP 2019-02).", "numerical_checks": "A sample of 89 pairs was searched again, about twice as widely. Atoms with open d shells are the hardest to search, and there is one such atom in 39 of those pairs, and two in 14. Of the sample's 1845 distances, the second search was over 0.05 eV lower at 5 (at worst by 0.08 eV, for Mg–La at 2.2 Å, or 4% of its energy of 2.11 eV), and the first at 4 (at worst by 0.12 eV, for Br–Zr at 2 Å, or 7.1% of its energy of -1.67 eV). At 24 test geometries of 12 pairs, a much finer grid, exact integrals on the same density, and dropping fewer nearly dependent functions each moved r²SCAN's repulsion by at most 0.004 eV, and at most 0.7%.", "lab_check": "This sort of pair hasn't been checked against measurements, which we have only for pairs of noble gases. Pairs of noble gases missed our check against 26 curves of 14 pairs, which were fitted to the scattering of fast beams between 1954 and 1974, and mostly come from one review (Leonas, Sov. Phys. Usp. 15, 266 (1973)). At the middles of those curves, from 0.4 to 78 eV, r²SCAN's closest approach is off by a mean 5.4% (the mark was 5%, the signed mean is +3.7% and the worst 13%), CCSD(T)'s by 5.4% and the ZBL formula's by 9.7%. In its changes between pairs, of a mean 0.61 Å, r²SCAN is off by 21% (the mark was a third), with the right sign in 219 of the 222 over 0.1 Å.", "doubts": ["Some of these results are doubtful; see the notes after them."], "free_atoms_in_r²SCAN": {"Mg": {"spin": 0, "highest_filled_level_eV": -4.82}, "Sb": {"spin": 3, "highest_filled_level_eV": -5.83}}, "energies_eV": [{"distance_Å": 0.2, "r²SCAN": 10861.9, "LDA": 10842.4, "PBE0": 10858.6, "ωB97M-V": 10863.0, "Hartree–Fock": 10876.5, "MP2": 10868.0, "CCSD(T)": 10869.2, "ZBL": 10918.9, "Kr–C": 10649.4, "Molière": 10355.3}, {"distance_Å": 0.25, "r²SCAN": 6692.3, "LDA": 6675.5, "PBE0": 6689.8, "ωB97M-V": 6693.4, "Hartree–Fock": 6704.8, "MP2": 6696.5, "CCSD(T)": 6697.8, "ZBL": 6732.9, "Kr–C": 6612.9, "Molière": 6578.1}, {"distance_Å": 0.3, "r²SCAN": 4445.5, "LDA": 4430.8, "PBE0": 4443.6, "ωB97M-V": 4446.9, "Hartree–Fock": 4456.8, "MP2": 4448.9, "CCSD(T)": 4449.9, "ZBL": 4394.3, "Kr–C": 4345.8, "Molière": 4463.3}, {"distance_Å": 0.35, "r²SCAN": 3102.2, "LDA": 3089.5, "PBE0": 3100.5, "ωB97M-V": 3103.5, "Hartree–Fock": 3113.0, "MP2": 3105.4, "CCSD(T)": 3106.2, "ZBL": 2991.5, "Kr–C": 2973.1, "Molière": 3170.0}, {"distance_Å": 0.4, "r²SCAN": 2201.4, "LDA": 2190.8, "PBE0": 2200.0, "ωB97M-V": 2202.5, "Hartree–Fock": 2209.2, "MP2": 2203.6, "CCSD(T)": 2204.0, "ZBL": 2104.7, "Kr–C": 2097.1, "Molière": 2325.7}, {"distance_Å": 0.45, "r²SCAN": 1585.7, "LDA": 1576.9, "PBE0": 1584.3, "ωB97M-V": 1586.4, "Hartree–Fock": 1591.7, "MP2": 1586.8, "CCSD(T)": 1587.1, "ZBL": 1520.7, "Kr–C": 1515.8, "Molière": 1746.9}, {"distance_Å": 0.5, "r²SCAN": 1168.8, "LDA": 1161.2, "PBE0": 1167.7, "ωB97M-V": 1169.5, "Hartree–Fock": 1174.4, "MP2": 1169.6, "CCSD(T)": 1170.0, "ZBL": 1122.9, "Kr–C": 1118.0, "Molière": 1335.3}, {"distance_Å": 0.6, "r²SCAN": 679.3, "LDA": 673.0, "PBE0": 678.4, "ωB97M-V": 679.9, "Hartree–Fock": 684.4, "MP2": 679.9, "CCSD(T)": 680.2, "ZBL": 644.6, "Kr–C": 638.8, "Molière": 809.4}, {"distance_Å": 0.7, "r²SCAN": 423.6, "LDA": 418.3, "PBE0": 423.0, "ωB97M-V": 424.3, "Hartree–Fock": 428.7, "MP2": 424.2, "CCSD(T)": 424.6, "ZBL": 389.8, "Kr–C": 384.1, "Molière": 507.5}, {"distance_Å": 0.8, "r²SCAN": 267.3, "LDA": 263.0, "PBE0": 267.1, "ωB97M-V": 268.0, "Hartree–Fock": 272.6, "MP2": 267.7, "CCSD(T)": 268.3, "ZBL": 245.0, "Kr–C": 240.1, "Molière": 325.5}, {"distance_Å": 0.9, "r²SCAN": 166.7, "LDA": 163.5, "PBE0": 166.6, "ωB97M-V": 167.2, "Hartree–Fock": 170.3, "MP2": 166.8, "CCSD(T)": 167.2, "ZBL": 158.7, "Kr–C": 154.6, "Molière": 212.3}, {"distance_Å": 1.0, "r²SCAN": 105.6, "LDA": 103.2, "PBE0": 105.7, "ωB97M-V": 106.2, "Hartree–Fock": 108.4, "MP2": 105.7, "CCSD(T)": 106.0, "ZBL": 105.3, "Kr–C": 101.9, "Molière": 140.2}, {"distance_Å": 1.1, "r²SCAN": 68.88, "LDA": 67.0, "PBE0": 69.03, "ωB97M-V": 69.38, "Hartree–Fock": 71.28, "MP2": 68.95, "CCSD(T)": 69.2, "ZBL": 71.28, "Kr–C": 68.3, "Molière": 93.58}, {"distance_Å": 1.2, "r²SCAN": 46.31, "LDA": 44.76, "PBE0": 46.52, "ωB97M-V": 46.77, "Hartree–Fock": 48.51, "MP2": 46.43, "CCSD(T)": 46.65, "ZBL": 49.14, "Kr–C": 46.43, "Molière": 62.97}, {"distance_Å": 1.3, "r²SCAN": 31.99, "LDA": 30.67, "PBE0": 32.22, "ωB97M-V": 32.42, "Hartree–Fock": 34.09, "MP2": 32.16, "CCSD(T)": 32.37, "ZBL": 34.43, "Kr–C": 31.9, "Molière": 42.67}, {"distance_Å": 1.4, "r²SCAN": 22.55, "LDA": 21.38, "PBE0": 22.79, "ωB97M-V": 22.95, "Hartree–Fock": 24.59, "MP2": 22.76, "CCSD(T)": 22.96, "ZBL": 24.48, "Kr–C": 22.11, "Molière": 29.09}, {"distance_Å": 1.5, "r²SCAN": 16.11, "LDA": 14.99, "PBE0": 16.31, "ωB97M-V": 16.46, "Hartree–Fock": 18.09, "MP2": 16.35, "CCSD(T)": 16.49, "ZBL": 17.64, "Kr–C": 15.43, "Molière": 19.93}, {"distance_Å": 1.6, "r²SCAN": 11.35, "LDA": 10.29, "PBE0": 11.5, "ωB97M-V": 11.65, "Hartree–Fock": 13.32, "MP2": 11.68, "CCSD(T)": 11.72, "ZBL": 12.88, "Kr–C": 10.83, "Molière": 13.72}, {"distance_Å": 1.8, "r²SCAN": 5.259, "LDA": 4.354, "PBE0": 5.386, "ωB97M-V": 5.554, "Hartree–Fock": 7.054, "MP2": 5.707, "CCSD(T)": 5.662, "ZBL": 7.095, "Kr–C": 5.409, "Molière": 6.57}, {"distance_Å": 2.0, "r²SCAN": 2.002, "LDA": 1.244, "PBE0": 2.126, "ωB97M-V": 2.311, "Hartree–Fock": 3.626, "MP2": 2.549, "CCSD(T)": 2.433, "ZBL": 4.063, "Kr–C": 2.741, "Molière": 3.187}, {"distance_Å": 2.2, "r²SCAN": 0.395, "LDA": -0.247, "PBE0": 0.523, "ωB97M-V": 0.724, "Hartree–Fock": 1.718, "MP2": 0.747, "CCSD(T)": 0.753, "ZBL": 2.403, "Kr–C": 1.404, "Molière": 1.561}, {"distance_Å": 2.4, "r²SCAN": -0.265, "LDA": -0.826, "PBE0": -0.134, "ωB97M-V": 0.078, "Hartree–Fock": 0.561, "MP2": 0.241, "CCSD(T)": 0.196, "ZBL": 1.457, "Kr–C": 0.725, "Molière": 0.771}, {"distance_Å": 2.6, "r²SCAN": -0.618, "LDA": -0.915, "PBE0": -0.486, "ωB97M-V": -0.212, "Hartree–Fock": 0.045, "MP2": -0.189, "CCSD(T)": -0.15, "ZBL": 0.902, "Kr–C": 0.378, "Molière": 0.384}], "closest_approach": {"about": "The turning point of a head-on collision with that energy in the centre-of-mass frame, by interpolating each method's energies.", "values": [{"energy_eV": 1, "distance_Å": {"r²SCAN": 2.104, "LDA": 2.024, "PBE0": 2.121, "ωB97M-V": 2.15, "Hartree–Fock": 2.31, "MP2": 2.152, "CCSD(T)": 2.153, "ZBL": 2.556, "Kr–C": 2.302, "Molière": 2.326}, "formulas'_errors_in_%_of_r²SCAN's_distance": {"ZBL": 21.5, "Kr–C": 9.4, "Molière": 10.6}, "of_the_methods_but_Hartree–Fock": {"spread_in_%_of_r²SCAN's_distance": 6.1, "against_ZBL": "all stop the atoms closer together"}}, {"energy_eV": 3, "distance_Å": {"r²SCAN": 1.923, "LDA": 1.871, "PBE0": 1.931, "ωB97M-V": 1.944, "Hartree–Fock": 2.055, "MP2": 1.964, "CCSD(T)": 1.955, "ZBL": 2.114, "Kr–C": 1.973, "Molière": 2.017}, "formulas'_errors_in_%_of_r²SCAN's_distance": {"ZBL": 9.9, "Kr–C": 2.6, "Molière": 4.9}, "of_the_methods_but_Hartree–Fock": {"spread_in_%_of_r²SCAN's_distance": 4.8, "against_ZBL": "all stop the atoms closer together"}}, {"energy_eV": 10, "distance_Å": {"r²SCAN": 1.635, "LDA": 1.607, "PBE0": 1.639, "ωB97M-V": 1.643, "Hartree–Fock": 1.691, "MP2": 1.645, "CCSD(T)": 1.645, "ZBL": 1.683, "Kr–C": 1.623, "Molière": 1.685}, "formulas'_errors_in_%_of_r²SCAN's_distance": {"ZBL": 3.0, "Kr–C": -0.7, "Molière": 3.1}, "of_the_methods_but_Hartree–Fock": {"spread_in_%_of_r²SCAN's_distance": 2.3, "against_ZBL": "all stop the atoms closer together"}}, {"energy_eV": 30, "distance_Å": {"r²SCAN": 1.318, "LDA": 1.306, "PBE0": 1.32, "ωB97M-V": 1.322, "Hartree–Fock": 1.338, "MP2": 1.32, "CCSD(T)": 1.322, "ZBL": 1.34, "Kr–C": 1.317, "Molière": 1.392}, "formulas'_errors_in_%_of_r²SCAN's_distance": {"ZBL": 1.7, "Kr–C": -0.1, "Molière": 5.6}, "of_the_methods_but_Hartree–Fock": {"spread_in_%_of_r²SCAN's_distance": 1.2, "against_ZBL": "all stop the atoms closer together"}}, {"energy_eV": 100, "distance_Å": {"r²SCAN": 1.012, "LDA": 1.007, "PBE0": 1.013, "ωB97M-V": 1.014, "Hartree–Fock": 1.019, "MP2": 1.013, "CCSD(T)": 1.013, "ZBL": 1.013, "Kr–C": 1.005, "Molière": 1.083}, "formulas'_errors_in_%_of_r²SCAN's_distance": {"ZBL": 0.0, "Kr–C": -0.8, "Molière": 7.0}, "of_the_methods_but_Hartree–Fock": {"spread_in_%_of_r²SCAN's_distance": 0.6, "against_ZBL": "they disagree on the sign"}}, {"energy_eV": 300, "distance_Å": {"r²SCAN": 0.775, "LDA": 0.772, "PBE0": 0.775, "ωB97M-V": 0.776, "Hartree–Fock": 0.779, "MP2": 0.775, "CCSD(T)": 0.776, "ZBL": 0.756, "Kr–C": 0.752, "Molière": 0.819}, "formulas'_errors_in_%_of_r²SCAN's_distance": {"ZBL": -2.5, "Kr–C": -3.0, "Molière": 5.6}, "of_the_methods_but_Hartree–Fock": {"spread_in_%_of_r²SCAN's_distance": 0.5, "against_ZBL": "all stop the atoms farther apart"}}, {"energy_eV": 1000, "distance_Å": {"r²SCAN": 0.527, "LDA": 0.526, "PBE0": 0.527, "ωB97M-V": 0.527, "Hartree–Fock": 0.528, "MP2": 0.527, "CCSD(T)": 0.527, "ZBL": 0.52, "Kr–C": 0.519, "Molière": 0.557}, "formulas'_errors_in_%_of_r²SCAN's_distance": {"ZBL": -1.4, "Kr–C": -1.5, "Molière": 5.6}, "of_the_methods_but_Hartree–Fock": {"spread_in_%_of_r²SCAN's_distance": 0.3, "against_ZBL": "all stop the atoms farther apart"}}, {"energy_eV": 3000, "distance_Å": {"r²SCAN": 0.3548, "LDA": 0.3542, "PBE0": 0.3547, "ωB97M-V": 0.3549, "Hartree–Fock": 0.3553, "MP2": 0.3549, "CCSD(T)": 0.355, "ZBL": 0.3496, "Kr–C": 0.3488, "Molière": 0.3586}, "formulas'_errors_in_%_of_r²SCAN's_distance": {"ZBL": -1.5, "Kr–C": -1.7, "Molière": 1.1}, "of_the_methods_but_Hartree–Fock": {"spread_in_%_of_r²SCAN's_distance": 0.2, "against_ZBL": "all stop the atoms farther apart"}}]}, "momentum_transfer_cross_section": {"about": "The classical scattering integral of 1 − cos θ over the impact area, at that energy in the centre-of-mass frame, by our own quadrature. A calculated curve counts only where it's positive, so the pair's attraction is left out. The nuclear stopping is the energy that the moving atom loses to one at rest, integrated over the impact area, and so is that area times half its loss in a head-on collision. It's for the elements' mean masses, and leaves out electronic stopping.", "values": [{"energy_eV": 100, "area_Å²": {"r²SCAN": 3.8, "LDA": 3.75, "PBE0": 3.8, "ωB97M-V": 3.81, "Hartree–Fock": 3.85, "MP2": 3.79, "CCSD(T)": 3.8, "ZBL": 3.83, "Kr–C": 3.76, "Molière": 4.32}, "formulas'_errors_in_%_of_r²SCAN's_area": {"ZBL": 1.0, "Kr–C": -0.9, "Molière": 13.7}, "nuclear_stopping": {"Mg on Sb": {"energy_in_the_laboratory_eV": 120, "eV_Å²": {"r²SCAN": 126.0, "ZBL": 128.0}}, "Sb on Mg": {"energy_in_the_laboratory_eV": 601, "eV_Å²": {"r²SCAN": 633.0, "ZBL": 639.0}}}}, {"energy_eV": 300, "area_Å²": {"r²SCAN": 2.28, "LDA": 2.26, "PBE0": 2.28, "ωB97M-V": 2.28, "Hartree–Fock": 2.3, "MP2": 2.28, "CCSD(T)": 2.28, "ZBL": 2.2, "Kr–C": 2.18, "Molière": 2.58}, "formulas'_errors_in_%_of_r²SCAN's_area": {"ZBL": -3.3, "Kr–C": -4.2, "Molière": 13.1}, "nuclear_stopping": {"Mg on Sb": {"energy_in_the_laboratory_eV": 360, "eV_Å²": {"r²SCAN": 227.0, "ZBL": 220.0}}, "Sb on Mg": {"energy_in_the_laboratory_eV": 1803, "eV_Å²": {"r²SCAN": 1140.0, "ZBL": 1100.0}}}}, {"energy_eV": 1000, "area_Å²": {"r²SCAN": 1.14, "LDA": 1.13, "PBE0": 1.14, "ωB97M-V": 1.14, "Hartree–Fock": 1.14, "MP2": 1.14, "CCSD(T)": 1.14, "ZBL": 1.09, "Kr–C": 1.09, "Molière": 1.28}, "formulas'_errors_in_%_of_r²SCAN's_area": {"ZBL": -4.0, "Kr–C": -4.5, "Molière": 12.2}, "nuclear_stopping": {"Mg on Sb": {"energy_in_the_laboratory_eV": 1200, "eV_Å²": {"r²SCAN": 379.0, "ZBL": 364.0}}, "Sb on Mg": {"energy_in_the_laboratory_eV": 6010, "eV_Å²": {"r²SCAN": 1900.0, "ZBL": 1820.0}}}}, {"energy_eV": 3000, "area_Å²": {"r²SCAN": 0.537, "LDA": 0.535, "PBE0": 0.537, "ωB97M-V": 0.537, "Hartree–Fock": 0.539, "MP2": 0.538, "CCSD(T)": 0.538, "ZBL": 0.52, "Kr–C": 0.519, "Molière": 0.574}, "formulas'_errors_in_%_of_r²SCAN's_area": {"ZBL": -3.2, "Kr–C": -3.5, "Molière": 6.9}, "nuclear_stopping": {"Mg on Sb": {"energy_in_the_laboratory_eV": 3599, "eV_Å²": {"r²SCAN": 536.0, "ZBL": 519.0}}, "Sb on Mg": {"energy_in_the_laboratory_eV": 18029, "eV_Å²": {"r²SCAN": 2690.0, "ZBL": 2600.0}}}}]}, "electronic_states": {"about": "In r²SCAN. The screening is the energy as a share of the bare nuclei's repulsion. The spin is the excess of electrons with one spin over those with the other, or 2S. Where S² is well over S(S + 1), the determinant mixes several spin states, and its spin needn't be the true ground state's. Other methods' spins are given where their lowest configuration's differs. A dipole is positive if the second atom's end is. The next configuration's energy is over the lowest's, and is given only where one that was run lies within 1 eV. It has to differ in its numbers of σ, π, δ or φ electrons, or of doubly filled orbitals.", "values": [{"distance_Å": 0.2, "screening": 0.247, "electrons": "24 σ, 28 π, 11 δ", "spin": 1, "S²": 0.75, "highest_filled_level_eV": -2.12, "dipole_D": -1.67, "starts_tried": 15}, {"distance_Å": 0.25, "screening": 0.19, "electrons": "24 σ, 28 π, 11 δ", "spin": 1, "S²": 0.75, "highest_filled_level_eV": -2.34, "dipole_D": -2.51, "spin_in_other_methods": {"Hartree–Fock": 3}, "starts_tried": 15}, {"distance_Å": 0.3, "screening": 0.151, "electrons": "25 σ, 28 π, 10 δ", "spin": 3, "S²": 3.76, "highest_filled_level_eV": -4.09, "dipole_D": -0.49, "spin_in_other_methods": {"Hartree–Fock": 1, "MP2": 1, "CCSD(T)": 1}, "next_configuration_eV": 0.36, "starts_tried": 14}, {"distance_Å": 0.35, "screening": 0.123, "electrons": "26 σ, 28 π, 9 δ", "spin": 1, "S²": 0.75, "highest_filled_level_eV": -2.59, "dipole_D": 0.03, "starts_tried": 8}, {"distance_Å": 0.4, "screening": 0.0999, "electrons": "26 σ, 28 π, 9 δ", "spin": 1, "S²": 0.75, "highest_filled_level_eV": 0.12, "dipole_D": 0.02, "next_configuration_eV": 0.72, "starts_tried": 8}, {"distance_Å": 0.45, "screening": 0.081, "electrons": "26 σ, 29 π, 8 δ", "spin": 1, "S²": 0.75, "highest_filled_level_eV": -1.81, "dipole_D": -1.61, "next_configuration_eV": 0.44, "starts_tried": 8}, {"distance_Å": 0.5, "screening": 0.0663, "electrons": "26 σ, 29 π, 8 δ", "spin": 1, "S²": 0.75, "highest_filled_level_eV": -1.97, "dipole_D": -1.08, "next_configuration_eV": 0.32, "starts_tried": 8}, {"distance_Å": 0.6, "screening": 0.0462, "electrons": "27 σ, 28 π, 8 δ", "spin": 1, "S²": 0.76, "highest_filled_level_eV": -2.75, "dipole_D": 1.88, "starts_tried": 6}, {"distance_Å": 0.7, "screening": 0.0336, "electrons": "27 σ, 28 π, 8 δ", "spin": 1, "S²": 0.76, "highest_filled_level_eV": -4.84, "dipole_D": 0.57, "starts_tried": 6}, {"distance_Å": 0.8, "screening": 0.0243, "electrons": "27 σ, 28 π, 8 δ", "spin": 1, "S²": 0.76, "highest_filled_level_eV": -6.28, "dipole_D": -0.64, "starts_tried": 6}, {"distance_Å": 0.9, "screening": 0.017, "electrons": "27 σ, 28 π, 8 δ", "spin": 1, "S²": 0.76, "highest_filled_level_eV": -6.24, "dipole_D": -0.66, "starts_tried": 6}, {"distance_Å": 1.0, "screening": 0.012, "electrons": "27 σ, 28 π, 8 δ", "spin": 1, "S²": 0.76, "highest_filled_level_eV": -6.29, "dipole_D": -1.07, "starts_tried": 6}, {"distance_Å": 1.1, "screening": 0.0086, "electrons": "27 σ, 28 π, 8 δ", "spin": 1, "S²": 0.76, "highest_filled_level_eV": -6.04, "dipole_D": -1.46, "next_configuration_eV": 0.77, "starts_tried": 6}, {"distance_Å": 1.2, "screening": 0.00631, "electrons": "27 σ, 28 π, 8 δ", "spin": 1, "S²": 0.76, "highest_filled_level_eV": -5.85, "dipole_D": -1.78, "next_configuration_eV": 0.6, "starts_tried": 6}, {"distance_Å": 1.3, "screening": 0.00472, "electrons": "27 σ, 28 π, 8 δ", "spin": 1, "S²": 0.76, "highest_filled_level_eV": -5.67, "dipole_D": -2.08, "next_configuration_eV": 0.45, "starts_tried": 7}, {"distance_Å": 1.4, "screening": 0.00358, "electrons": "27 σ, 28 π, 8 δ", "spin": 1, "S²": 0.76, "highest_filled_level_eV": -5.49, "dipole_D": -2.42, "next_configuration_eV": 0.26, "starts_tried": 10}, {"distance_Å": 1.5, "screening": 0.00274, "electrons": "27 σ, 28 π, 8 δ", "spin": 1, "S²": 0.76, "highest_filled_level_eV": -5.3, "dipole_D": -2.81, "next_configuration_eV": 0.03, "starts_tried": 11}, {"distance_Å": 1.6, "screening": 0.00206, "electrons": "28 σ, 27 π, 8 δ", "spin": 1, "S²": 0.78, "highest_filled_level_eV": -5.35, "dipole_D": -2.41, "next_configuration_eV": 0.23, "starts_tried": 11}, {"distance_Å": 1.8, "screening": 0.00107, "electrons": "28 σ, 27 π, 8 δ", "spin": 1, "S²": 0.78, "highest_filled_level_eV": -4.93, "dipole_D": -3.3, "next_configuration_eV": 0.78, "starts_tried": 12}, {"distance_Å": 2.0, "screening": 0.000454, "electrons": "28 σ, 27 π, 8 δ", "spin": 1, "S²": 0.79, "highest_filled_level_eV": -4.58, "dipole_D": -3.98, "starts_tried": 13}, {"distance_Å": 2.2, "screening": 9.85e-05, "electrons": "28 σ, 27 π, 8 δ", "spin": 1, "S²": 0.81, "highest_filled_level_eV": -4.32, "dipole_D": -4.44, "spin_in_other_methods": {"Hartree–Fock": 3}, "next_configuration_eV": 0.55, "starts_tried": 14}, {"distance_Å": 2.4, "screening": -7.23e-05, "electrons": "28 σ, 27 π, 8 δ", "spin": 1, "S²": 0.84, "highest_filled_level_eV": -4.12, "dipole_D": -4.7, "spin_in_other_methods": {"Hartree–Fock": 3, "MP2": 3}, "next_configuration_eV": 0.13, "starts_tried": 15}, {"distance_Å": 2.6, "screening": -0.000182, "electrons": "29 σ, 26 π, 8 δ", "spin": 3, "S²": 3.76, "highest_filled_level_eV": -4.14, "dipole_D": -1.05, "spin_in_other_methods": {"LDA": 1}, "next_configuration_eV": 0.21, "starts_tried": 14}]}, "convergence_with_the_basis": [{"distance_Å": 0.35, "r²SCAN_eV": {"double_zeta": 3134.1, "triple_zeta": 3102.2, "quadruple_zeta": 3096.6}, "triple_over_quadruple_in_%": 0.2}, {"distance_Å": 0.8, "r²SCAN_eV": {"double_zeta": 269.7, "triple_zeta": 267.3, "quadruple_zeta": 267.0}, "triple_over_quadruple_in_%": 0.1}, {"distance_Å": 1.3, "r²SCAN_eV": {"double_zeta": 32.28, "triple_zeta": 31.99, "quadruple_zeta": 31.92}, "triple_over_quadruple_in_%": 0.2}, {"distance_Å": 2.0, "r²SCAN_eV": {"double_zeta": 2.036, "triple_zeta": 2.002, "quadruple_zeta": 1.987}, "triple_over_quadruple_in_%": 0.8}], "against_VASP": {"about": "How close VASP's PAW files can come. These are other runs than those above: r²SCAN without spin and with Fermi smearing of 0.3 eV, for the pair and its atoms, so that both codes treat spin and occupations alike. The values are free energies. VASP had its PBE-made files, a cubic box of 11 Å and the stated cutoff. Its error is against PySCF with all electrons, and includes those of its frozen cores, its overlapping spheres, its cutoff and its box, and that of PySCF's basis. The box's reached 3.5% in tests with Cs, at 3 eV. VASP's error is given as a percentage only where the all-electron repulsion is over 3 eV. A null is a run that didn't converge or finish, as VASP's may not where its spheres overlap far.", "values": [{"distance_Å": 0.8, "all_electrons_eV": 266.6, "VASP_eV": {"Mg and Sb at 400 eV": 67.49, "Mg_pv and Sb at 500 eV": 70.17, "Mg_sv_GW and Sb_sv_GW at 900 eV": 272.8}, "error_in_%": {"Mg and Sb at 400 eV": -74.7, "Mg_pv and Sb at 500 eV": -73.7, "Mg_sv_GW and Sb_sv_GW at 900 eV": 2.3}}, {"distance_Å": 0.9, "all_electrons_eV": 165.9, "VASP_eV": {"Mg and Sb at 400 eV": 55.3, "Mg_pv and Sb at 500 eV": 49.44, "Mg_sv_GW and Sb_sv_GW at 900 eV": 164.2}, "error_in_%": {"Mg and Sb at 400 eV": -66.7, "Mg_pv and Sb at 500 eV": -70.2, "Mg_sv_GW and Sb_sv_GW at 900 eV": -1.1}}, {"distance_Å": 1.0, "all_electrons_eV": 104.8, "VASP_eV": {"Mg and Sb at 400 eV": 45.36, "Mg_pv and Sb at 500 eV": 39.99, "Mg_sv_GW and Sb_sv_GW at 900 eV": 104.2}, "error_in_%": {"Mg and Sb at 400 eV": -56.7, "Mg_pv and Sb at 500 eV": -61.9, "Mg_sv_GW and Sb_sv_GW at 900 eV": -0.6}}, {"distance_Å": 1.1, "all_electrons_eV": 68.03, "VASP_eV": {"Mg and Sb at 400 eV": 36.91, "Mg_pv and Sb at 500 eV": 34.79, "Mg_sv_GW and Sb_sv_GW at 900 eV": 68.69}, "error_in_%": {"Mg and Sb at 400 eV": -45.7, "Mg_pv and Sb at 500 eV": -48.9, "Mg_sv_GW and Sb_sv_GW at 900 eV": 1.0}}, {"distance_Å": 1.2, "all_electrons_eV": 45.41, "VASP_eV": {"Mg and Sb at 400 eV": 29.58, "Mg_pv and Sb at 500 eV": 30.13, "Mg_sv_GW and Sb_sv_GW at 900 eV": 46.12}, "error_in_%": {"Mg and Sb at 400 eV": -34.9, "Mg_pv and Sb at 500 eV": -33.6, "Mg_sv_GW and Sb_sv_GW at 900 eV": 1.6}}, {"distance_Å": 1.3, "all_electrons_eV": 31.03, "VASP_eV": {"Mg and Sb at 400 eV": 23.2, "Mg_pv and Sb at 500 eV": 24.9, "Mg_sv_GW and Sb_sv_GW at 900 eV": 31.37}, "error_in_%": {"Mg and Sb at 400 eV": -25.2, "Mg_pv and Sb at 500 eV": -19.7, "Mg_sv_GW and Sb_sv_GW at 900 eV": 1.1}}, {"distance_Å": 1.4, "all_electrons_eV": 21.5, "VASP_eV": {"Mg and Sb at 400 eV": 17.74, "Mg_pv and Sb at 500 eV": 19.43, "Mg_sv_GW and Sb_sv_GW at 900 eV": 21.63}, "error_in_%": {"Mg and Sb at 400 eV": -17.5, "Mg_pv and Sb at 500 eV": -9.7, "Mg_sv_GW and Sb_sv_GW at 900 eV": 0.6}}, {"distance_Å": 1.5, "all_electrons_eV": 14.93, "VASP_eV": {"Mg and Sb at 400 eV": 13.16, "Mg_pv and Sb at 500 eV": 14.33, "Mg_sv_GW and Sb_sv_GW at 900 eV": 14.98}, "error_in_%": {"Mg and Sb at 400 eV": -11.9, "Mg_pv and Sb at 500 eV": -4.0, "Mg_sv_GW and Sb_sv_GW at 900 eV": 0.3}}, {"distance_Å": 1.6, "all_electrons_eV": 10.22, "VASP_eV": {"Mg and Sb at 400 eV": 9.406, "Mg_pv and Sb at 500 eV": 10.05, "Mg_sv_GW and Sb_sv_GW at 900 eV": 10.24}, "error_in_%": {"Mg and Sb at 400 eV": -8.0, "Mg_pv and Sb at 500 eV": -1.7, "Mg_sv_GW and Sb_sv_GW at 900 eV": 0.2}}, {"distance_Å": 1.8, "all_electrons_eV": 4.214, "VASP_eV": {"Mg and Sb at 400 eV": 4.067, "Mg_pv and Sb at 500 eV": 4.193, "Mg_sv_GW and Sb_sv_GW at 900 eV": 4.215}, "error_in_%": {"Mg and Sb at 400 eV": -3.5, "Mg_pv and Sb at 500 eV": -0.5, "Mg_sv_GW and Sb_sv_GW at 900 eV": 0.0}}, {"distance_Å": 2.0, "all_electrons_eV": 0.974, "VASP_eV": {"Mg and Sb at 400 eV": 0.97, "Mg_pv and Sb at 500 eV": 1.001, "Mg_sv_GW and Sb_sv_GW at 900 eV": 0.976}}]}, "notes_on_the_results": {"doubts": ["At 0.4, 2.4 Å a coupled-cluster amplitude is over 0.25, so one determinant describes the pair poorly, and MP2 and CCSD(T) are less sure there.", "At 0.4 Å the outermost electron's level is bound by under 1 eV, if at all, so the basis may hold it too tightly."]}, "run_times": ["a free atom's levels in PySCF, in r²SCAN and then Hartree–Fock, to choose its frozen core, 2 runs (1 atoms): 2 to 17 s each on 16 vCPUs (AMD EPYC).", "all-electron runs of a free atom in PySCF: a search of its configurations in r²SCAN, and then LDA, PBE0, ωB97M-V, Hartree–Fock, MP2 and CCSD(T), 2 runs (1 atoms): 10 to 54 s each on 16 vCPUs (AMD EPYC).", "all-electron runs of the pair at each distance in PySCF: a search of its configurations in r²SCAN, and then LDA, PBE0, ωB97M-V, Hartree–Fock, MP2 and CCSD(T) (2 atoms): 2,151 s on 32 vCPUs (Intel Xeon).", "a search of the pair's configurations, in all-electron Hartree–Fock in PySCF (2 atoms): 650 s on 16 vCPUs (Intel Xeon).", "all-electron r²SCAN single points without spin in PySCF, of the pair and its atoms (2 atoms): 70 s on 16 vCPUs (AMD EPYC)."]}